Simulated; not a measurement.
{"formula": "Hf2MnZn", "space_group": "P4/mmm", "property": "Bader charges", "method": {"name": "r²SCAN, with Bader's analysis of the density", "program": "our DFT code", "known_error": "In our tests on over 100 crystals, our DFT code's and VASP's mean charges of an element differed by 0.01 e in the median, and by about 0.3 e at most, in perchlorates, where our DFT code's match a calculation with all the electrons."}, "notes": ["A Bader charge is not an oxidation state: in a salt it's usually smaller, and in an alloy it also counts how the atoms share the space.", "Our own script averages the atoms' charges, and gives any maximum of the density on a bond between two like atoms of a non-metal or metalloid to those atoms.", "Electrons between the atoms, as in an electride, count as an atom's unless the density has a maximum there.", "The values leave out spin–orbit coupling.", "The remaining notes are on the crystal's structure and ground state.", "r²SCAN can give a metal moments that are too large, or that the real one lacks, and can choose the wrong order."], "caution": "The crystal's structure or ground state is in some doubt; see the notes after the results.", "structure": {"cell": {"a": 4.721, "c": 3.199}, "sites": [["Hf", "2e", 0, 0.5, 0.5], ["Mn", "1a", 0, 0, 0], ["Zn", "1c", 0.5, 0.5, 0]], "relaxed_in": "r²SCAN", "starting_structure": "a calculated one from the Alexandria database"}, "values": {"mean_charges_e": {"Hf": 1.04, "Mn": -1.0, "Zn": -1.08}, "mean_basin_volumes_Å3": {"Hf": 16.6, "Mn": 19.2, "Zn": 18.8}}, "ground_state": {"method": "r²SCAN", "program": "our DFT code", "energy_above_hull_meV_per_atom": 96, "magnetic_order": "ferromagnetic"}, "notes_on_the_results": {"notes": ["The remaining notes are on the crystal's structure and ground state.", "Another structure of this formula, one from OQMD in space group P4/mmm too but with its atoms arranged differently, lies 46 meV per atom below the crystal."]}, "run_times": {"this_property": ["Our DFT code, r²SCAN single point with Bader charges (4 atoms, 2,800 k-points, spin-polarised): 2.8 min on 4 vCPUs (Intel Xeon)."]}}